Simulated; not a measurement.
{"series": "On HfF₄(100), one Hf atom takes one acnac after another", "what_changes": "their number", "about": "These values are gathered from the members' own records, and the series may have further members that aren't given here. A pair of members is compared in the methods that have both. The methods disagree on it if two put it in opposite orders, each by more than any stated margin, and it's otherwise too close to tell if one is within that margin. Signs are counted likewise. A percentage is null where the mean size is within the margin. Agreement between methods doesn't show that they're right.", "quantities": [{"quantity": "the energy to take up the last ligand from its acid, in eV", "methods_and_checks": ["A model of a step in thermal atomic layer etching. Materials and reagents are varied systematically, so this pair needn't be a known or workable etch. Each value is the energy of its equation's right side less the left, so a large positive one is a very unfavourable step. What isn't in square brackets is a gas. Each gas is the one written molecule, though some would condense or form dimers, as those of Al and Ga do strongly. Plane-wave PAW DFT, with no zero-point terms. Learned potentials proposed the structures, r²SCAN+rVV10 converged them, and any other method is a single point on those. RPBE has no dispersion term, so can put a state that dispersion binds, as it does a large adsorbed molecule, far too high. This sort missed our check against the temperatures at which chlorosilanes and TiCl₄ begin to etch fluoride powders, which tests only an order. Over 17 cases, the energy of an atom's whole removal from one flat face in r²SCAN+rVV10 put 28 of 38 like pairs (74%) in the measured order, where the mark was 75% and chance gives 50%. Those cases rest on seven slabs, and no other ligand or sort of surface was tested. With two or more ligands on the atom, one search alone can miss a far lower form. "], "members": [{"member": "1", "note": "[surface] + Hacnac → [Hf with 1 acnac] + HF. acnac is 4-iminopent-2-en-2-olate.", "r²SCAN+rVV10": -1.18, "HSE06-D3(BJ)": -1.17, "rev-vdW-DF2": -0.94, "RPBE": 0.03, "ωB97M-V": -1.25}, {"member": "2", "note": "[Hf with 1 acnac] + Hacnac → [Hf with 2 acnac] + HF. acnac is 4-iminopent-2-en-2-olate. By a learned potential, the surface with 2 acnac on its Hf atom and 2 F fewer is metastable by about 0.4 eV. Its own record lists a doubt.", "r²SCAN+rVV10": 0.13, "HSE06-D3(BJ)": 0.17, "rev-vdW-DF2": 0.36, "RPBE": 1.73, "ωB97M-V": -0.02}, {"member": "3", "note": "[Hf with 2 acnac] + Hacnac → [Hf with 3 acnac] + HF. With 3 acnac, the Hf atom has moved 2.5 Å from its site, and is already partly removed. acnac is 4-iminopent-2-en-2-olate. By a learned potential, the surface with 3 acnac on its Hf atom and 3 F fewer is metastable by about 0.5 eV. Its own record lists a doubt.", "r²SCAN+rVV10": 0.41, "HSE06-D3(BJ)": 0.34, "rev-vdW-DF2": 0.27, "RPBE": 0.92, "ωB97M-V": 0.3}], "agreement": {"margin": 0.03, "all methods but RPBE": {"on_each_member's_sign": {"agree": 2, "disagree": 0, "too_close_to_tell": 1}, "on_each_pair's_order": {"agree": 2, "disagree": 1}}, "all methods": {"on_each_member's_sign": {"agree": 1, "disagree": 0, "too_close_to_tell": 2}, "on_each_pair's_order": {"agree": 2, "disagree": 1}}, "HSE06-D3(BJ) against r²SCAN+rVV10": {"on_each_member's_sign": {"agree": 3, "disagree": 0}, "on_each_pair's_order": {"agree": 3, "disagree": 0}, "mean_difference": -0.00667, "mean_absolute_difference_as_percent_of_the_mean_size": 7.0, "mean_absolute_difference_in_changes_between_members_as_percent_of_their_mean_size": 6.9}, "rev-vdW-DF2 against r²SCAN+rVV10": {"on_each_member's_sign": {"agree": 3, "disagree": 0}, "on_each_pair's_order": {"agree": 2, "disagree": 1}, "mean_difference": 0.11, "mean_absolute_difference_as_percent_of_the_mean_size": 35.5, "mean_absolute_difference_in_changes_between_members_as_percent_of_their_mean_size": 23.9}, "ωB97M-V against r²SCAN+rVV10": {"on_each_member's_sign": {"agree": 2, "disagree": 0, "too_close_to_tell": 1}, "on_each_pair's_order": {"agree": 3, "disagree": 0}, "mean_difference": -0.11, "mean_absolute_difference_as_percent_of_the_mean_size": 19.2, "mean_absolute_difference_in_changes_between_members_as_percent_of_their_mean_size": 5.0}, "RPBE against r²SCAN+rVV10": {"on_each_member's_sign": {"agree": 2, "disagree": 0, "too_close_to_tell": 1}, "on_each_pair's_order": {"agree": 2, "disagree": 1}, "mean_difference": 1.11, "mean_absolute_difference_as_percent_of_the_mean_size": 193.0, "mean_absolute_difference_in_changes_between_members_as_percent_of_their_mean_size": 68.6}}}, {"quantity": "the energy for the atom to leave with its ligands, in eV", "methods_and_checks": ["A model of a step in thermal atomic layer etching. Materials and reagents are varied systematically, so this pair needn't be a known or workable etch. Each value is the energy of its equation's right side less the left, so a large positive one is a very unfavourable step. What isn't in square brackets is a gas. Each gas is the one written molecule, though some would condense or form dimers, as those of Al and Ga do strongly. Plane-wave PAW DFT, with no zero-point terms. Learned potentials proposed the structures, r²SCAN+rVV10 converged them, and any other method is a single point on those. RPBE has no dispersion term, so can put a state that dispersion binds, as it does a large adsorbed molecule, far too high. This sort missed our check against the temperatures at which chlorosilanes and TiCl₄ begin to etch fluoride powders, which tests only an order. Over 17 cases, the energy of an atom's whole removal from one flat face in r²SCAN+rVV10 put 28 of 38 like pairs (74%) in the measured order, where the mark was 75% and chance gives 50%. Those cases rest on seven slabs, and no other ligand or sort of surface was tested. With two or more ligands on the atom, one search alone can miss a far lower form. "], "members": [{"member": "1", "note": "[Hf with 1 acnac] → [vacancy] + HfF₃(acnac).", "r²SCAN+rVV10": 4.57, "HSE06-D3(BJ)": 4.14, "rev-vdW-DF2": 3.49, "RPBE": 0.88, "ωB97M-V": 4.63}, {"member": "2", "note": "[Hf with 2 acnac] → [vacancy] + HfF₂(acnac)₂. By a learned potential, the surface with 2 acnac on its Hf atom and 2 F fewer is metastable by about 0.4 eV. Its own record lists a doubt.", "r²SCAN+rVV10": 4.43, "HSE06-D3(BJ)": 3.97, "rev-vdW-DF2": 3.21, "RPBE": -0.48, "ωB97M-V": 4.58}, {"member": "3", "note": "[Hf with 3 acnac] → [vacancy] + HfF(acnac)₃. With 3 acnac, the Hf atom has moved 2.5 Å from its site, and is already partly removed. By a learned potential, the surface with 3 acnac on its Hf atom and 3 F fewer is metastable by about 0.5 eV. Its own record lists a doubt.", "r²SCAN+rVV10": 4.54, "HSE06-D3(BJ)": 4.15, "rev-vdW-DF2": 3.51, "RPBE": -0.37, "ωB97M-V": 4.72}], "agreement": {"margin": 0.03, "all methods but RPBE": {"on_each_member's_sign": {"agree": 3, "disagree": 0}, "on_each_pair's_order": {"agree": 2, "disagree": 0, "too_close_to_tell": 1}}, "all methods": {"on_each_member's_sign": {"agree": 1, "disagree": 2}, "on_each_pair's_order": {"agree": 2, "disagree": 1}}, "HSE06-D3(BJ) against r²SCAN+rVV10": {"on_each_member's_sign": {"agree": 3, "disagree": 0}, "on_each_pair's_order": {"agree": 2, "disagree": 0, "too_close_to_tell": 1}, "mean_difference": -0.427, "mean_absolute_difference_as_percent_of_the_mean_size": 9.5, "mean_absolute_difference_in_changes_between_members_as_percent_of_their_mean_size": 50.0}, "rev-vdW-DF2 against r²SCAN+rVV10": {"on_each_member's_sign": {"agree": 3, "disagree": 0}, "on_each_pair's_order": {"agree": 2, "disagree": 0, "too_close_to_tell": 1}, "mean_difference": -1.11, "mean_absolute_difference_as_percent_of_the_mean_size": 24.6, "mean_absolute_difference_in_changes_between_members_as_percent_of_their_mean_size": 135.7}, "ωB97M-V against r²SCAN+rVV10": {"on_each_member's_sign": {"agree": 3, "disagree": 0}, "on_each_pair's_order": {"agree": 2, "disagree": 0, "too_close_to_tell": 1}, "mean_difference": 0.13, "mean_absolute_difference_as_percent_of_the_mean_size": 2.9, "mean_absolute_difference_in_changes_between_members_as_percent_of_their_mean_size": 85.7}, "RPBE against r²SCAN+rVV10": {"on_each_member's_sign": {"agree": 1, "disagree": 2}, "on_each_pair's_order": {"agree": 2, "disagree": 0, "too_close_to_tell": 1}, "mean_difference": -4.5, "mean_absolute_difference_as_percent_of_the_mean_size": 99.8, "mean_absolute_difference_in_changes_between_members_as_percent_of_their_mean_size": 871.4}}}, {"quantity": "the energy of the whole removal from this site, in eV", "methods_and_checks": ["A model of a step in thermal atomic layer etching. Materials and reagents are varied systematically, so this pair needn't be a known or workable etch. Each value is the energy of its equation's right side less the left, so a large positive one is a very unfavourable step. What isn't in square brackets is a gas. Each gas is the one written molecule, though some would condense or form dimers, as those of Al and Ga do strongly. Plane-wave PAW DFT, with no zero-point terms. Learned potentials proposed the structures, r²SCAN+rVV10 converged them, and any other method is a single point on those. RPBE has no dispersion term, so can put a state that dispersion binds, as it does a large adsorbed molecule, far too high. This sort missed our check against the temperatures at which chlorosilanes and TiCl₄ begin to etch fluoride powders, which tests only an order. Over 17 cases, the energy of an atom's whole removal from one flat face in r²SCAN+rVV10 put 28 of 38 like pairs (74%) in the measured order, where the mark was 75% and chance gives 50%. Those cases rest on seven slabs, and no other ligand or sort of surface was tested. With two or more ligands on the atom, one search alone can miss a far lower form. "], "members": [{"member": "1", "note": "[surface] + Hacnac → [vacancy] + HfF₃(acnac) + HF.", "r²SCAN+rVV10": 3.39, "HSE06-D3(BJ)": 2.97, "rev-vdW-DF2": 2.55, "RPBE": 0.91, "ωB97M-V": 3.38}, {"member": "2", "note": "[surface] + 2 Hacnac → [vacancy] + HfF₂(acnac)₂ + 2 HF. Its own record lists a doubt.", "r²SCAN+rVV10": 3.39, "HSE06-D3(BJ)": 2.97, "rev-vdW-DF2": 2.64, "RPBE": 1.28, "ωB97M-V": 3.3}, {"member": "3", "note": "[surface] + 3 Hacnac → [vacancy] + HfF(acnac)₃ + 3 HF. Its own record lists a doubt.", "r²SCAN+rVV10": 3.91, "HSE06-D3(BJ)": 3.48, "rev-vdW-DF2": 3.21, "RPBE": 2.32, "ωB97M-V": 3.73}], "agreement": {"margin": 0.03, "all methods but RPBE": {"on_each_member's_sign": {"agree": 3, "disagree": 0}, "on_each_pair's_order": {"agree": 2, "disagree": 1}}, "all methods": {"on_each_member's_sign": {"agree": 3, "disagree": 0}, "on_each_pair's_order": {"agree": 2, "disagree": 1}}, "HSE06-D3(BJ) against r²SCAN+rVV10": {"on_each_member's_sign": {"agree": 3, "disagree": 0}, "on_each_pair's_order": {"agree": 2, "disagree": 0, "too_close_to_tell": 1}, "mean_difference": -0.423, "mean_absolute_difference_as_percent_of_the_mean_size": 11.9, "mean_absolute_difference_in_changes_between_members_as_percent_of_their_mean_size": 1.9}, "rev-vdW-DF2 against r²SCAN+rVV10": {"on_each_member's_sign": {"agree": 3, "disagree": 0}, "on_each_pair's_order": {"agree": 2, "disagree": 0, "too_close_to_tell": 1}, "mean_difference": -0.763, "mean_absolute_difference_as_percent_of_the_mean_size": 21.4, "mean_absolute_difference_in_changes_between_members_as_percent_of_their_mean_size": 26.9}, "ωB97M-V against r²SCAN+rVV10": {"on_each_member's_sign": {"agree": 3, "disagree": 0}, "on_each_pair's_order": {"agree": 2, "disagree": 0, "too_close_to_tell": 1}, "mean_difference": -0.0933, "mean_absolute_difference_as_percent_of_the_mean_size": 2.6, "mean_absolute_difference_in_changes_between_members_as_percent_of_their_mean_size": 32.7}, "RPBE against r²SCAN+rVV10": {"on_each_member's_sign": {"agree": 3, "disagree": 0}, "on_each_pair's_order": {"agree": 2, "disagree": 0, "too_close_to_tell": 1}, "mean_difference": -2.06, "mean_absolute_difference_as_percent_of_the_mean_size": 57.8, "mean_absolute_difference_in_changes_between_members_as_percent_of_their_mean_size": 171.2}}}, {"quantity": "the energy of the whole removal from the bulk crystal, in eV", "methods_and_checks": ["A model of a step in thermal atomic layer etching. Materials and reagents are varied systematically, so this pair needn't be a known or workable etch. Each value is the energy of its equation's right side less the left, so a large positive one is a very unfavourable step. What isn't in square brackets is a gas. Each gas is the one written molecule, though some would condense or form dimers, as those of Al and Ga do strongly. Plane-wave PAW DFT, with no zero-point terms. Learned potentials proposed the structures, r²SCAN+rVV10 converged them, and any other method is a single point on those. RPBE has no dispersion term, so can put a state that dispersion binds, as it does a large adsorbed molecule, far too high. This sort missed our check against the temperatures at which chlorosilanes and TiCl₄ begin to etch fluoride powders, which tests only an order. Over 17 cases, the energy of an atom's whole removal from one flat face in r²SCAN+rVV10 put 28 of 38 like pairs (74%) in the measured order, where the mark was 75% and chance gives 50%. Those cases rest on seven slabs, and no other ligand or sort of surface was tested. With two or more ligands on the atom, one search alone can miss a far lower form. "], "members": [{"member": "1", "note": "[Hf's share of the crystal] + Hacnac → HfF₃(acnac) + HF.", "r²SCAN+rVV10": 2.47, "HSE06-D3(BJ)": 2.12, "rev-vdW-DF2": 1.83, "RPBE": 0.59, "ωB97M-V": 2.47}, {"member": "2", "note": "[Hf's share of the crystal] + 2 Hacnac → HfF₂(acnac)₂ + 2 HF. Its own record lists a doubt.", "r²SCAN+rVV10": 2.47, "HSE06-D3(BJ)": 2.12, "rev-vdW-DF2": 1.93, "RPBE": 0.96, "ωB97M-V": 2.39}, {"member": "3", "note": "[Hf's share of the crystal] + 3 Hacnac → HfF(acnac)₃ + 3 HF. Its own record lists a doubt.", "r²SCAN+rVV10": 2.99, "HSE06-D3(BJ)": 2.64, "rev-vdW-DF2": 2.49, "RPBE": 2.0, "ωB97M-V": 2.82}], "agreement": {"margin": 0.03, "all methods but RPBE": {"on_each_member's_sign": {"agree": 3, "disagree": 0}, "on_each_pair's_order": {"agree": 2, "disagree": 1}}, "all methods": {"on_each_member's_sign": {"agree": 3, "disagree": 0}, "on_each_pair's_order": {"agree": 2, "disagree": 1}}, "HSE06-D3(BJ) against r²SCAN+rVV10": {"on_each_member's_sign": {"agree": 3, "disagree": 0}, "on_each_pair's_order": {"agree": 2, "disagree": 0, "too_close_to_tell": 1}, "mean_difference": -0.35, "mean_absolute_difference_as_percent_of_the_mean_size": 13.2, "mean_absolute_difference_in_changes_between_members_as_percent_of_their_mean_size": 0.0}, "rev-vdW-DF2 against r²SCAN+rVV10": {"on_each_member's_sign": {"agree": 3, "disagree": 0}, "on_each_pair's_order": {"agree": 2, "disagree": 0, "too_close_to_tell": 1}, "mean_difference": -0.56, "mean_absolute_difference_as_percent_of_the_mean_size": 21.2, "mean_absolute_difference_in_changes_between_members_as_percent_of_their_mean_size": 26.9}, "ωB97M-V against r²SCAN+rVV10": {"on_each_member's_sign": {"agree": 3, "disagree": 0}, "on_each_pair's_order": {"agree": 2, "disagree": 0, "too_close_to_tell": 1}, "mean_difference": -0.0833, "mean_absolute_difference_as_percent_of_the_mean_size": 3.2, "mean_absolute_difference_in_changes_between_members_as_percent_of_their_mean_size": 32.7}, "RPBE against r²SCAN+rVV10": {"on_each_member's_sign": {"agree": 3, "disagree": 0}, "on_each_pair's_order": {"agree": 2, "disagree": 0, "too_close_to_tell": 1}, "mean_difference": -1.46, "mean_absolute_difference_as_percent_of_the_mean_size": 55.2, "mean_absolute_difference_in_changes_between_members_as_percent_of_their_mean_size": 171.2}}}]}